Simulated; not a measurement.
{"formula": "Ca2MgCu3Ga4", "space_group": "P-4m2", "property": "orbital make-up of the electronic states", "method": {"name": "r²SCAN, with Löwdin's projections of the states", "program": "our DFT code", "known_error": "In our tests on 61 crystals, our DFT code and VASP agreed within 0.05 eV on a centre and 1 point on a share nine times in ten, but another choice of orbitals often changes a share by 10 to 60% of itself, and typically moves a centre by 0.1 eV, or by 0.3 for an early metal's d and 0.7 for a metal's p."}, "notes": ["Our DFT code projects the states on free atoms' orbitals, made orthogonal by Löwdin's method, and our own script averages over energy, so counts and shares are approximate.", "A shell's centre is the mean energy of the middle 80% of its filled states, over all its element's atoms, and its marks are the means around their 10% and 90% points. Its count includes its share of the bonds, so a formally empty shell has one too.", "Energies are from the Fermi level, and states are counted down to −12 eV, or −17 for Ga 4s and Ga 4p. A shell may have gaps between its marks, so its centre is a mean and needn't be a level. Weight in a distant band can pull a mark far out, and the centre too.", "Densities of states are of both spins, and are converged to about 5%, except beside narrow peaks and in dips. Those at the Fermi level are averaged over about 0.1 eV, so beside a steep edge they take in its tail.", "The rest of the states lies in shells that aren't named, such as most elements' outer s, or in no orbital, as between the atoms. Most metals' empty p shells aren't projected on, so their neighbours' counts and shares take in part of that weight.", "The empty d shell of Ca is projected on for the shares, and not for the counts.", "The d shell of Ca is wide enough to take in part of the neighbours' states, so its weight at the Fermi level can be too high."], "values": {"filled_shells": {"Cu 3d": {"electrons_per_atom": 9.7, "centre_eV": -3.28, "lower_mark_eV": -4.0, "upper_mark_eV": -2.5}, "Ga 4s": {"electrons_per_atom": 1.4, "centre_eV": -6.27, "lower_mark_eV": -8.7, "upper_mark_eV": -1.8}, "Ga 4p": {"electrons_per_atom": 2.8, "centre_eV": -2.4, "lower_mark_eV": -6.0, "upper_mark_eV": -0.4}}, "states_at_the_fermi_level_per_eV_per_atom": 0.42, "mean_states_per_eV_per_atom_in_ranges_from_the_fermi_level": {"−1.5 to 0 eV": 0.45, "−0.3 to 0 eV": 0.44, "0 to 0.3 eV": 0.46, "0 to 1.5 eV": 0.35}, "shares_at_the_fermi_level_percent": {"Ga 4p": 57, "Ca 3d": 19, "Cu 3d": 8, "Ga 4s": 5, "the rest": 11}, "states_at_the_fermi_level_per_eV_per_atom_of_its_element": {"Ca 3d": 0.4, "Cu 3d": 0.11, "Ga 4s": 0.049, "Ga 4p": 0.61}}, "structure": {"cell": {"a": 4.114, "c": 10.889}, "sites": [["Ca", "2g", 0, 0.5, 0.264], ["Mg", "1a", 0, 0, 0], ["Cu", "1b", 0.5, 0.5, 0], ["Cu", "2g", 0, 0.5, 0.6264], ["Ga", "1c", 0.5, 0.5, 0.5], ["Ga", "1d", 0, 0, 0.5], ["Ga", "2g", 0, 0.5, 0.8477]], "relaxed_in": "r²SCAN", "starting_structure": "a calculated one from the Alexandria database"}, "ground_state": {"method": "r²SCAN", "program": "our DFT code", "energy_above_hull_meV_per_atom": 83, "magnetic_order": "none"}, "notes_on_the_results": {"notes": ["Within 1.5 eV of the Fermi level the density of states, per eV and atom and averaged over about 0.1 eV, is highest (0.53) at −0.65 eV. Within 1.5 eV of the Fermi level it is lowest (0.21) at the upper end of that range."]}, "run_times": {"this_property": ["Our DFT code, r²SCAN single point with density of states, 2 runs (10 atoms, 324 k-points, 1,536-point k-mesh for the density of states): 30 to 31 s each on 16 vCPUs (AMD EPYC).", "Of these, the runs added for the analysis of the shells (methods run: r²SCAN) used 8.3 vCPU-minutes.", "Of these, the runs added for the analysis of the Fermi level (methods run: r²SCAN) used 8.0 vCPU-minutes.", "A calculation may also rest on runs that weren't added for it."]}}